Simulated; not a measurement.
{"formula": "CaTiF6", "space_group": "Fm-3m", "property": "elastic stiffness", "method": {"name": "r²SCAN, from the stresses under small strains with the atoms relaxed, at 0 K", "program": "dft", "known_error": "In our tests of r²SCAN on semiconductors and insulators without moments, the bulk modulus was typically 6% from the measured one (167 crystals), and the shear modulus 4%, mostly too high (57)."}, "notes": ["The remaining notes are on the crystal's structure and ground state.", "A measured crystal that otherwise matches it is reported with a distortion to a lower symmetry, which the calculated one lacks.", "The gap of a halide in r²SCAN is typically 25 to 35% too narrow, by our tests."], "caution": "Some of these results are doubtful; see the notes after them.", "structure": {"cell": {"a": 8.241}, "sites": [["Ca", "4a", 0, 0, 0], ["Ti", "4b", 0.5, 0.5, 0.5], ["F", "24e", 0.2731, 0, 0]], "relaxed_in": "r²SCAN", "starting_structure": "a measured one from the Crystallography Open Database"}, "values": {"bulk_modulus_GPa": null, "shear_modulus_GPa": null, "young_modulus_GPa": null, "poisson_ratio": null, "elastically_stable": null, "elastic_constants_GPa": null, "density_g_per_cm3": 2.4}, "ground_state": {"method": "r²SCAN", "program": "dft", "energy_above_hull_meV_per_atom": 0, "magnetic_order": "none"}, "notes_on_the_results": {"notes": ["A strain of about 1% moves atoms by up to 0.19 Å, too far for the stresses to be taken as linear in it, so there are no reliable elastic constants. The crystal is very soft along that motion, or unstable. Atoms of the site F move furthest, one of them roughly along [1−10], under the strain ε₁ = −0.7%, ε₂ = −0.7%, ε₃ = +0.4%, ε₄ = −0.3%, ε₅ = +0.3%, ε₆ = +1.4%.", "A linear fit to the stresses all the same gives, in GPa, C₁₁ = 161, C₁₂ = −2.2, C₄₄ = 9.2 (atoms relaxed under strains of about 1%). Hill's mean of those gives a bulk modulus of 52.3 GPa and a shear modulus of 26.2 GPa. These numbers may be far off, and don't count as results.", "The remaining notes are on the crystal's structure and ground state.", "The crystal's relaxation began in space group R-3m with 8 atoms in the primitive cell, and ended within 0.03 Å of the higher symmetry of space group Fm-3m."]}, "run_times": {"this_property": ["r²SCAN relaxation in a fixed cell for the elastic constants, 4 runs (8 atoms, 5×5×5 k-mesh): from 20 s (4 steps) to 90 s (20 steps) on 4 vCPUs (AMD EPYC), summing to 3.0 min."]}}